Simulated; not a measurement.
{"formula": "MnFeAl12", "space_group": "Amm2", "property": "plasma frequency and Fermi velocity", "method": {"name": "r²SCAN", "program": "The DFT code and BoltzTraP2 26.3.1", "known_error": "In our tests on 28 metals, its plasma frequencies missed the measured ones by 13% in the median and were mostly too high, most of all in the magnets Fe and FeSn, at 1.7 and 2.6 times the measured."}, "notes": ["BoltzTraP2 interpolated the bands from 4125 irreducible k-points. The sums over the Fermi surface are at 300 K, without spin–orbit coupling. The plasma frequency is Drude's, unscreened. All electrons are taken to have one mean free path λ, which isn't calculated. Correlations that make electrons heavier are left out.", "These are the figures of the magnetic order that is given, and can change much with that order.", "The remaining notes are on the crystal's structure and ground state.", "r²SCAN puts the magnetic metals Cr, Fe and Co too low in energy beside many of their compounds, so one that has been made can seem unstable, most of all where that element is among its competing phases.", "r²SCAN can give a metal moments that are too large, or that the real one lacks, and can choose the wrong order."], "values": {"plasma_frequency_eV": 2.7, "rms_fermi_velocity_1e5_m_per_s": 4.06, "resistivity_times_mean_free_path_1e-16_ohm_m2": 30.4, "lowest_plasma_frequency_eV": 1.83, "highest_plasma_frequency_eV": 3.44, "resistivity_times_mean_free_path_along_best_axis_1e-16_ohm_m2": 19.9, "resistivity_times_mean_free_path_along_worst_axis_1e-16_ohm_m2": 58.4}, "structure": {"cell": {"a": 8.72, "b": 7.449, "c": 6.405}, "sites": [["Mn", "2a", 0, 0, 0], ["Fe", "2b", 0.5, 0, 0.0773], ["Al", "4c", 0.1507, 0, 0.6819], ["Al", "4c", 0.3488, 0, 0.3909], ["Al", "4d", 0, 0.1827, 0.3279], ["Al", "4e", 0.5, 0.1828, 0.7484], ["Al", "8f", 0.2513, 0.1752, 0.0359]], "relaxed_in": "r²SCAN", "starting_structure": "a calculated one from the Materials Project"}, "ground_state": {"method": "r²SCAN", "program": "dft", "energy_above_hull_meV_per_atom": 8, "magnetic_order": "antiferromagnetic"}, "notes_on_the_results": {"notes": ["The plasma frequency is 3.44 eV along c, 2.58 along a and 1.83 along b, with a root mean square of 2.70.", "The resistivity times λ is 19.9 × 10⁻¹⁶ Ω m² along c, 31.8 along a and 58.4 along b, with a harmonic mean of 30.4."]}, "run_times": {"this_property": ["r²SCAN single point with band energies, 22 runs (28 atoms, 240 k-points, spin-polarised): from 63 s (bands at 42 k-points) to 5.3 min (bands at 504 k-points) on 16 vCPUs, summing to 52 min.", "BoltzTraP2, band interpolation and Boltzmann transport, 5 runs (28 atoms, 20 bands): from 4 s (42 irreducible k-points) to 16 s (1,512 irreducible k-points) on 4 vCPUs (AMD EPYC), summing to 35 s.", "BoltzTraP2, band interpolation and Boltzmann transport (28 atoms, 20 bands, 4,125 irreducible k-points): 55 s on 32 vCPUs (AMD EPYC).", "Together these used 14 vCPU-hours."]}}